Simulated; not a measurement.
{"property": "XPS core-level shifts at a defect", "host": "wurtzite AlN", "formula": "AlN", "space_group": "P6_3mc", "defect": "Be on a site of Al next to Si on a site of Al", "symbol": "Be_Al–Si_Al(0)", "charge": 0, "series": ["Core-level shifts of Be in wurtzite AlN", "Core-level shifts of Si in wurtzite AlN", "Core-level shifts of the host's atoms around a guest on a site of Al next to Si on a site of Al in wurtzite AlN"], "method": "Every value is calculated by DFT, and not measured, in the plane-wave PAW program VASP 6.6.1. The cell has 160 sites, on a lattice from r²SCAN in our DFT code, with one mean-value k-point, a cutoff of 410 eV and the PAW files Al_GW, Be_GW, N and Si_GW. The start is the lowest state of this charge in an earlier search of many sites, shapes and spins, in r²SCAN and HSE06. Its relaxation is in the meta-GGA r²SCAN, as a closed shell. That state's bonds, charges and core levels are used to choose at most three atoms, within 5.5 Å of the defect. On that structure, r²SCAN, the screened hybrid HSE06 and the GGA PBEsol give each one's binding energy as the difference of two total energies (ΔSCF), without and with a whole core hole. Its electron leaves the cell, the valence electrons relax, and the atoms and the other core electrons are held. The hole has no spin, and there is no spin–orbit coupling. Such an energy holds a constant of the PAW file, so only its shift is given, from a reference in the same supercell. Our own code aligns each cell with the perfect one by its far atoms' core levels, and takes out the potential of a charged defect's images, as Kumagai and Oba's point charges (Phys. Rev. B 89, 195205) in the crystal's calculated static permittivity. Bader charges are from critic2, with the smooth valence density summed in the whole density's basins, so they can differ from all-electron ones. The warm-ups start from neutral atoms' density, which in a charged cell draws a harmless warning from VASP's mixer (BRMIX).", "definitions": "A positive shift is to a higher binding energy. It's that between two peaks of one sample, with one Fermi level, in the limit of few defects. A defect that moves the Fermi level also moves all the peaks together, which isn't counted. A charged defect's own potential is counted, with no screening by free carriers or by a nearby defect of the other sign. The initial-state part is from the Kohn–Sham core level in the ground state, and the screening part is the rest, which is negative where the electrons screen the hole better than at the reference. The final state is the one that an SCF with a closed shell reached, and there are no satellites, widths or intensities. Few atoms lie beside a dilute defect, so a shift doesn't show that its peak could be seen. A small v is a vacancy.", "lab_check": "This method missed its lab check, whose mark was a mean miss of 25%. On 36 shifts of a host's atom with one or two known bonds changed, r²SCAN's mean miss was 0.63 eV, or 56% of the measured shifts' mean size (59% in HSE06 and 52% in PBEsol). Of the 34 that were measured at 0.3 eV or more, it gave 33 the right sign and 1 almost no shift, but it gave the smaller shift of Si–H in silicon the wrong sign. All are lines of O, C, Si, Ge or As, so no metal's line was checked, and none was measured at a lone defect in a bulk crystal. They are of the same bond at a surface, at an interface or in a film, where its strain, screening and charge differ. Our shift was too large in 13 of the 14 where our defect was charged (mostly O–H), and too small in 15 of the 22 where it was neutral. On 6 shifts between two forms of a guest, mostly in heavily doped or implanted samples, r²SCAN's mean miss was 2.55 eV (89%), with every sign right. Most of that miss is from two shifts in SiO₂ between forms of opposite charge, which it made about 2.5 times too large.", "known_error": "In our tests in r²SCAN, a cell about twice as large moved 35 shifts at 16 charged defects by a mean 0.02 eV (1.5% of their mean size) and at most 0.08, and 12 shifts at 6 neutral ones by a mean 0.04 eV (6%) and at most 0.15, at a deep defect in silicon. A cutoff of 600 eV with harder PAW files for the light elements moved 20 shifts by a mean 0.01 eV (0.7%). Like atoms' core levels in the perfect cells differ by up to 0.04 eV, and mostly by under 0.01, so a shift of under 0.1 eV means little. Searching 61 defects again, with three times the random moves, found a lower state at 7 of their 183 stable charges (4%).", "notes": ["For Be 1s, r²SCAN's initial-state shifts are rough, and so are its screening parts. The whole shifts aren't affected.", "In our tests on a few gas molecules, the frozen core of this PAW file for Si made Si 2p shifts about 10% larger than all-electron ΔSCF's in PySCF with bonds to F or Cl, and about 20% with bonds to O."], "lines": [{"line": "Be 1s", "atom": "Be1", "which": "the defect's own Be", "neighbours_in_r²SCAN": "4 N at 1.79 to 2.01 Å", "Bader_charge_in_r²SCAN_e": 1.7, "against": "the line of Be_Al(-1) in the same crystal", "shift_eV": {"r²SCAN": 0.68, "HSE06": 0.69, "PBEsol": 0.66}, "agreement_between_methods": "The three methods agree on the sign. They span 0.03 eV, or 4% of their mean size.", "alignment_and_images_included_in_r²SCAN_eV": 0.43, "reference_sites_in_r²SCAN": [{"neighbours": "4 N at 1.83 to 1.84 Å", "Bader_charge_e": 1.7}]}, {"line": "Si 2p", "atom": "Si2", "which": "the defect's own Si", "neighbours_in_r²SCAN": "4 N at 1.74 to 1.80 Å", "Bader_charge_in_r²SCAN_e": 3.01, "against": "the line of Si_Al(+1) in the same crystal", "shift_eV": {"r²SCAN": -0.68, "HSE06": -0.68, "PBEsol": -0.65}, "agreement_between_methods": "The three methods agree on the sign. They span 0.03 eV, or 4% of their mean size.", "parts_in_r²SCAN_eV": {"initial_state": -0.68, "screening": 0.0}, "alignment_and_images_included_in_r²SCAN_eV": -0.47, "reference_sites_in_r²SCAN": [{"neighbours": "4 N at 1.78 Å", "Bader_charge_e": 3.02}]}, {"line": "N 1s", "atom": "N3", "which": "the N whose bonds the defect changes most, or one of several such, which is on or near a site of its own, 1.7 Å from the nearest part of the defect", "neighbours_in_r²SCAN": "1 Si at 1.74 Å, 2 Al at 1.91 to 1.92 Å and 1 Be at 2.01 Å", "Bader_charge_in_r²SCAN_e": -2.36, "against": "the line of N in the perfect crystal", "shift_eV": {"r²SCAN": 0.18, "HSE06": 0.18, "PBEsol": 0.19}, "agreement_between_methods": "The three methods agree on the sign. They span 0.01 eV, or 5% of their mean size.", "parts_in_r²SCAN_eV": {"initial_state": 0.25, "screening": -0.07}, "alignment_and_images_included_in_r²SCAN_eV": -0.04, "reference_sites_in_r²SCAN": [{"neighbours": "4 Al at 1.89 to 1.90 Å", "Bader_charge_e": -2.4}]}], "structure_in_r²SCAN": {"shape": "One Be lies on a 4-fold site of Al, with 4 N at 1.79 to 2.01 Å. One Si lies on a 4-fold site of Al, with 4 N at 1.74 to 1.80 Å. Those two atoms are 3.13 Å apart.", "largest_force_eV_per_Å": 0.03, "triplet_above_the_closed_shell_at_this_structure_and_k_point_eV": 5.63, "nearest_and_most_shifted_atoms": {"columns": "atom, x, y and z (Å from the defect's middle), Bader charge (e), and initial-state shift (eV; Al 2p, Be 1s, N 1s and Si 2p) from its own site in the perfect crystal, or for one of the defect's own atoms from its reference", "rows": ["Be1 -1.566 0.031 0.030 +1.70 +0.59", "Si2 1.566 -0.031 -0.030 +3.01 -0.68", "N3 0.132 -0.858 -0.578 -2.36 +0.25", "N4 1.599 1.661 -0.592 -2.38 +0.73", "N5 1.600 -0.020 1.758 -2.38 +0.68", "N6 -1.516 -0.016 1.819 -2.40 -0.46", "N7 -1.520 1.710 -0.591 -2.40 -0.44", "N8 3.059 -0.860 -0.588 -2.38 +0.77", "N9 -3.003 -0.884 -0.589 -2.40 -0.42", "Al10 -1.518 1.749 2.429 +2.40 -0.18", "Al11 -3.047 -0.906 2.423 +2.40 -0.19", "Al12 0.001 -0.909 2.407 +2.40 +0.04", "Al13 -3.050 2.636 -0.031 +2.40 -0.20", "Al14 -4.579 -0.023 -0.034 +2.40 -0.12", "Al15 0.000 2.617 -0.026 +2.40 +0.06", "Al16 0.038 -0.899 -2.492 +2.40 +0.02", "Al17 3.158 2.657 -0.027 +2.40 +0.25"]}, "references": {"Be_Al(-1)": "One Be lies on a 4-fold site of Al, with 4 N at 1.83 to 1.84 Å.", "Si_Al(+1)": "One Si lies on a 4-fold site of Al, with 4 N at 1.78 Å."}, "primitive_cell_Å": ["3.1071 0.0000 0.0000", "-1.5536 2.6908 0.0000", "0.0000 0.0000 4.9789"], "supercell_matrix": [[-4, 0, 0], [1, -2, 2], [2, 5, 0]], "nearest_image_Å": 12.4}, "run_times": ["r²SCAN relaxation in VASP, with core levels and a triplet's single point, 3 runs (160 atoms): 323 to 482 s each on 16 vCPUs (AMD EPYC, Intel Xeon).", "r²SCAN relaxation of the perfect cell in VASP, with core levels (160 atoms): 205 s on 16 vCPUs (AMD EPYC).", "r²SCAN single point in VASP, and its Bader charges in critic2, 4 runs (160 atoms): 148 to 406 s each on 16 vCPUs (AMD EPYC, Intel Xeon).", "r²SCAN single points without a core hole and with each, in VASP, from a semilocal warm-up, 4 runs (160 atoms): 277 to 424 s each on 16 vCPUs (AMD EPYC, Intel Xeon).", "HSE06 single point without a core hole, in VASP, from a semilocal warm-up, 4 runs (160 atoms): 310 to 627 s each on 16 vCPUs (AMD EPYC, Intel Xeon).", "HSE06 single point with a core hole, in VASP, from a semilocal warm-up, 6 runs (160 atoms): 400 to 714 s each on 16 vCPUs (AMD EPYC, Intel Xeon).", "PBEsol single points without a core hole and with each, in VASP, from a semilocal warm-up, 4 runs (160 atoms): 100 to 302 s each on 16 vCPUs (AMD EPYC, Intel Xeon).", "PBEsol single point without a core hole, in VASP, from a semilocal warm-up (160 atoms): 59 s on 16 vCPUs (Intel Xeon)."]}